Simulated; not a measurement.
{"film": "amorphous In–Ga–Zn oxide (In:Ga:Zn = 1:2:1)", "defect": "an oxygen vacancy", "method": "Plane-wave PAW DFT in VASP 6.6.1, with the potentials In_d, Ga_d_GW, Zn, O and H, at 450 eV, in a periodic amorphous cell of about 72 metal atoms, made self-consistent at the one k-point (¼, ¼, ¼). Each run begins with a rough one in PBEsol, which in a charged cell gives a BRMIX warning, as it starts from neutral atoms. Every run is a single point at a structure that r²SCAN relaxed in our DFT code, in a cell that a learned potential had quenched. A defect's structure is a minimum from a search about one site. It needn't be the lowest there, nor its charge the stable one. The cell has one defect for about 100 O, and a uniform background cancels any charge. Its O are matched to the perfect film's by the least movement, which also names any vacant site, and a distance from the defect is from the nearest of that site and its H. r²SCAN and LAK are meta-GGAs, and HSE06 is a screened hybrid. A quadrupole coupling, as NMR sees it, is C_Q = eQV_zz/h, where V_zz is the largest principal value in size of the electric field gradient at the nucleus, with the atoms at rest and no spin. η is that tensor's asymmetry, from 0 to 1, and near 1 the sign of C_Q means little. Q is 2.85783 for ²H, −25.58 for ¹⁷O, 772 for ¹¹⁵In, 107 for ⁷¹Ga and 122 for ⁶⁷Zn, in mb (Pyykkö, Mol. Phys. 116, 1328, 2018), the last good to 8%. The cores are frozen, so their polarisation is left out. The atoms described are any H, any hydroxyl's O, the nearest metal to any H on metal and, where electrons are trapped, the nearby metal or pair of metals whose spheres gain most s electrons in r²SCAN. Beside an H, those must also match the metals that hold the electrons in our DFT code. If that leaves no O or no metal, the most changed one is added, which is that within 4 Å whose 1s level the defect moves most, up or down. In, Ga and Zn count as bonded to O within 2.65, 2.35 and 2.5 Å, and to H within 2.45, 2.2 and 2.25, and H to O within 1.3.", "film's_making": "The film is modelled by 8 cubic, periodic and stoichiometric cells of 171 atoms, with no surface and no hydrogen of their own. A learned potential cooled each from a melt, at 10 K/ps from 1,900 to 700 K, at no pressure. r²SCAN relaxed the cells to zero pressure, though a cube keeps a shear stress of about 1 GPa, and aged them: it put a vacancy (neutral, and +2) or a proton at each O, or a hydride beside each metal atom, relaxed, undid that and relaxed again, and kept any form that was over 0.04 eV lower with no O–O or metal–metal bond. A wider search can still find lower ones. A sputtered or ALD film isn't made so, and its structure may differ.", "known_errors": "Against PySCF's r²SCAN with all electrons in 11 small molecules, the gradients at In, Ga and Zn were on average 10 to 12% too small with the usual potentials, and 2 to 4% with semicore ones, which free the next s and p shells. With either they were about 4% too small at O, and 3% too large at H. In four cells of amorphous InGaZnO₄, semicore potentials raised In's by 10%, Ga's by 9% and Zn's by 4%. No value here is corrected for that. In five defects' cells with the usual potentials, a cutoff of 600 eV or four k-points moved an element's in r²SCAN by under 1% on average. No larger cell was tried, and no second code has repeated a film.", "lab_check": "Against seven measured couplings of Zn, Ga and O in crystalline oxides and hydroxides, r²SCAN's median miss was 20%, which misses our bar of 15%, LAK's 20% and HSE06's 18%. r²SCAN's were 20 to 26% too small at three Ga, 43% at the one Zn, and up to 17% too large at three O. With semicore potentials, which we tried afterwards, its median miss was 18%. We found none at In or H, or in a film.", "series": "Quadrupole couplings: oxygen vacancies in amorphous In–Ga–Zn oxide (In:Ga:Zn = 1:2:1)", "cell": {"name": "cell 3, site 150", "atoms_with_no_defect": "In18 Ga36 Zn18 O99", "side_Å": 12.83, "film's_density_g/cm³": 5.66}, "charge": "+2", "metals_about_the_vacant_site_in_the_perfect_film": "InGa2", "atoms_within_4_Å_of_the_defect_or_described_below,_by_their_numbers_in_this_cell,_xyz_in_Å": "the vacant site: 0.00 0.00 0.00; Ga 20: 0.65 1.57 -1.25; O 81: 1.74 1.25 0.44; In 3: 0.80 0.34 2.22; Ga 34: -2.01 -0.36 -1.41; O 119: -0.36 -1.38 2.04; O 107: -0.78 0.69 -2.32; O 136: 1.77 0.26 -2.04; O 110: -0.66 2.63 -0.41; O 132: -0.95 1.55 2.28; O 127: -1.89 -2.09 -0.95; O 130: -3.08 0.73 -0.37; Ga 19: 0.51 -2.84 1.39; O 146: 1.97 -2.52 0.34; Ga 43: -0.56 3.12 1.36; In 16: 3.43 0.23 -0.86; O 82: 0.29 -2.39 -2.77; O 150: 2.50 -0.92 2.75; In 5: 0.88 -0.44 -3.74; Zn 57: -3.62 0.25 1.49; Zn 68: -2.36 2.92 -1.35", "about_this_form": ["A wider search in r²SCAN has since found a lower form at this site and charge."], "nuclei": [{"nucleus": "¹⁷O of atom 107", "is": "the most changed O within 4 Å", "neighbours_(and_how_many_O_each_metal_has)": "Ga at 1.85 Å (4 O), Ga at 1.99 Å (5 O), In at 2.24 Å (6 O), In at 2.47 Å (6 O)", "from_the_defect_Å": 2.54, "in_the_perfect_film": "Ga at 1.93 Å (4 O), Ga at 2.09 Å (6 O), In at 2.14 Å (6 O), In at 2.33 Å (6 O)", "moved_from_there_Å": 0.1, "in_the_perfect_film_in_r²SCAN": {"C_Q_MHz": 2.0, "η": 0.94}, "C_Q_MHz": {"r²SCAN": 3.75, "LAK": 3.64, "HSE06": 3.87}, "η": {"r²SCAN": 0.51, "LAK": 0.56, "HSE06": 0.47}}, {"nucleus": "⁷¹Ga of atom 34", "is": "the most changed metal within 4 Å", "neighbours": "O at 1.80, 1.85, 1.85 and 1.93 Å; nearest metal In at 2.92 Å", "from_the_defect_Å": 2.48, "in_the_perfect_film": "O at 1.80, 1.84, 1.88 and 1.93 Å; nearest metal Ga at 2.81 Å", "moved_from_there_Å": 0.68, "in_the_perfect_film_in_r²SCAN": {"C_Q_MHz": 16.9, "η": 0.78}, "C_Q_MHz": {"r²SCAN": 22.8, "LAK": 22.9, "HSE06": 23.8}, "η": {"r²SCAN": 0.6, "LAK": 0.59, "HSE06": 0.59}}], "other_atoms_within_4_Å": {"columns": "the atom (and its neighbours), its distance from the defect in Å, C_Q in MHz in the perfect film in r²SCAN, the same here in r²SCAN, LAK and HSE06, and η here in r²SCAN", "rows": ["Ga 20 (5 O, was 6 O) 2.11 17.1 -22.5 -22.7 -23.4 0.07", "O 81 (In2Ga2) 2.18 2.27 2.95 2.89 3.01 0.34", "In 3 (5 O, was 6 O) 2.39 96 134 131 141 0.43", "O 119 (InGaZn) 2.49 4.58 4.46 4.12 4.63 0.43", "O 136 (In2Ga) 2.72 6.03 5.83 5.34 6.11 0.62", "O 110 (Ga2Zn) 2.74 5.34 5.66 5.31 5.82 0.39", "O 132 (InGa2) 2.92 5.31 5.13 4.80 5.33 0.36", "O 127 (InGa2) 2.98 5.49 5.75 5.36 5.97 0.83", "O 130 (InGaZn, was InGaZn2) 3.18 1.60 2.36 2.29 2.45 0.82", "Ga 19 (4 O) 3.20 21.4 18.0 18.0 18.9 0.66", "O 146 (GaZn2) 3.22 4.38 3.85 3.60 3.95 0.83", "Ga 43 (4 O) 3.45 -10.2 6.7 6.8 7.3 0.88", "In 16 (6 O) 3.54 313 324 320 340 0.79", "O 82 (In2Ga) 3.67 3.99 3.78 3.50 3.94 0.19", "O 150 (In2Zn2) 3.83 -2.45 -2.21 -2.16 -2.30 0.84", "In 5 (6 O) 3.87 -335 -316 -315 -334 0.13", "Zn 57 (4 O) 3.92 -24.7 -25.5 -25.8 -26.9 0.84", "Zn 68 (4 O, was 5 O) 3.99 -18.0 -18.4 -18.7 -18.9 0.90"]}, "run_times": ["r²SCAN ground state, with core levels and field gradients, in VASP, 2 runs (170 to 171 atoms): 685 to 829 s each on 16 vCPUs (AMD EPYC, Intel Xeon).", "LAK ground state, with core levels and field gradients, in VASP (170 atoms): 496 s on 16 vCPUs (Intel Xeon).", "HSE06 ground state, with core levels and field gradients, in VASP (170 atoms): 3,432 s on 16 vCPUs (Intel Xeon)."]}